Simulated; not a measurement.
{"formula": "SrYB12", "space_group": "P4/mmm", "property": "orbital make-up of the electronic states", "method": {"name": "r²SCAN, with Löwdin's projections of the states", "program": "our DFT code", "known_error": "In our tests on 61 crystals, our DFT code and VASP agreed within 0.05 eV on a centre and 1 point on a share nine times in ten, but another choice of orbitals often changes a share by 10 to 60% of itself, and typically moves a centre by 0.1 eV, or by 0.3 for an early metal's d and 0.7 for a metal's p."}, "notes": ["Our DFT code projects the states on free atoms' orbitals, made orthogonal by Löwdin's method, and our own script averages over energy, so counts and shares are approximate.", "A shell's centre is the mean energy of the middle 80% of its filled states, over all its element's atoms, and its marks are the means around their 10% and 90% points. Its count includes its share of the bonds, so a formally empty shell has one too.", "Energies are from the Fermi level, and states are counted down to −17 eV. A shell may have gaps between its marks, so its centre is a mean and needn't be a level. Weight in a distant band can pull a mark far out, and the centre too.", "Densities of states are of both spins, and are converged to about 5%, except beside narrow peaks and in dips. Those at the Fermi level are averaged over about 0.1 eV, so beside a steep edge they take in its tail.", "The rest of the states lies in shells that aren't named, such as most elements' outer s, or in no orbital, as between the atoms. Most metals' empty p shells aren't projected on, so their neighbours' counts and shares take in part of that weight.", "The empty d shell of Sr is projected on for the shares, and not for the counts.", "The d shells of Sr and Y are wide enough to take in part of the neighbours' states, so their weight in the filled states and at the Fermi level can be too high."], "structure": {"cell": {"a": 4.132, "c": 8.275}, "sites": [["Sr", "1a", 0, 0, 0], ["Y", "1b", 0, 0, 0.5], ["B", "2h", 0.5, 0.5, 0.1023], ["B", "2h", 0.5, 0.5, 0.4013], ["B", "8t", 0.2007, 0.5, 0.2533]], "relaxed_in": "r²SCAN", "starting_structure": "a calculated one, made by putting other elements into a structure from the Materials Project or the Crystallography Open Database and relaxing it with the learned potential PET-OMat"}, "values": {"filled_shells": {"Y 4d": {"electrons_per_atom": 1.6, "centre_eV": -4.42, "lower_mark_eV": -9.9, "upper_mark_eV": -0.4}, "B 2p": {"electrons_per_atom": 2.5, "centre_eV": -5.68, "lower_mark_eV": -11.8, "upper_mark_eV": -2.6}}, "states_at_the_fermi_level_per_eV_per_atom": 0.07, "mean_states_per_eV_per_atom_in_ranges_from_the_fermi_level": {"−1.5 to 0 eV": 0.051, "−0.3 to 0 eV": 0.064, "0 to 0.3 eV": 0.077, "0 to 1.5 eV": 0.11}, "shares_at_the_fermi_level_percent": {"B 2p": 48, "Y 4d": 40, "Sr 4d": 9, "the rest": 3}, "states_at_the_fermi_level_per_eV_per_atom_of_its_element": {"Sr 4d": 0.087, "Y 4d": 0.38, "B 2p": 0.039}}, "ground_state": {"method": "r²SCAN", "program": "our DFT code", "energy_above_hull_meV_per_atom": 0, "magnetic_order": "none"}, "notes_on_the_results": {"notes": ["Within 1.5 eV of the Fermi level the density of states, per eV and atom and averaged over about 0.1 eV, is highest (0.16) at the upper end of that range. Within 1.5 eV of the Fermi level it is lowest (0.038) at −1.05 eV."]}, "run_times": {"this_property": ["Our DFT code, r²SCAN single point with density of states, 2 runs (14 atoms, 405 k-points, 2,048-point k-mesh for the density of states): 10 to 13 s each on 16 vCPUs (AMD EPYC).", "Of these, the runs added for the analysis of the shells (methods run: r²SCAN) used 2.7 vCPU-minutes.", "Of these, the runs added for the analysis of the Fermi level (methods run: r²SCAN) used 3.5 vCPU-minutes.", "A calculation may also rest on runs that weren't added for it."]}}